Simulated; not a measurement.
{"formula": "Sc3CuC2", "space_group": "P6_3/mmc", "property": "relaxed structure and formation energy", "method": {"name": "r²SCAN", "program": "dft", "known_error": "On alloys and other crystals with few anions or none in our tests, it missed measured formation enthalpies by 0.05 eV per atom and volumes by 1.5% on average. Its competing phases and elements may have used any of our builds. Put on one zero, their energies agreed within 0.13 meV per atom in nine of ten, but about one magnetic run in fifty ended in another state."}, "notes": ["A learned potential took the relaxation's first steps, and DFT finished it. No distortion of lower symmetry was looked for, except any that an order of spins or orbitals brings, so the crystal may be unstable against one.", "The hull is built from a list of measured and predicted phases of these elements, in the same method. Most of those were relaxed by a learned potential and then loosely by DFT, which in a few left the potential's cell as it was.", "In our tests the cohesive energies of 22 transition metals missed by 0.4 eV per atom on average, and a compound carries its elements' errors in proportion.", "A label such as Sc1 counts that element's sites, in the structure's order.", "The formation energy is relative to hcp Sc (ferromagnetic in r²SCAN, unlike the real metal; the moments lower that metal by about 40 meV per Sc atom), fcc Cu and graphite.", "Our list of phases has no other structure of this formula, so none was compared."], "caution": "Some of these results are doubtful; see the notes after them.", "structure": {"cell": {"a": 3.36, "c": 18.651}, "sites": [["Sc", "2a", 0, 0, 0], ["Sc", "4f", "1/3", "2/3", 0.1335], ["Cu", "2b", 0, 0, 0.25], ["C", "4f", "1/3", "2/3", 0.5773]], "relaxed_in": "r²SCAN", "before_relaxation": {"source": "a calculated one from the Open Quantum Materials Database", "space_group": "P6_3/mmc", "cell": {"a": 3.356, "c": 18.774}, "sites": [["Sc", "2a", 0, 0, 0], ["Sc", "4f", "1/3", "2/3", 0.1334], ["Cu", "2b", 0, 0, 0.25], ["C", "4f", "1/3", "2/3", 0.5768]]}}, "values": {"formation_energy_eV_per_atom": -0.424, "energy_above_hull_meV_per_atom": 127, "cohesive_energy_eV_per_atom": 5.63, "band_gap_eV": 0.0, "states_at_fermi_level_per_eV_per_atom": 0.06, "unenhanced_sommerfeld_coefficient_mJ_per_K2_per_mol_of_atoms": 0.13, "density_g_per_cm3": 4.05, "volume_Å3_per_atom": 15.2, "magnetic_order": "none", "dimensions_of_bonding": 3, "is_polar": false, "nearest_neighbours_Å": {"Sc–C": 2.2, "Sc–Cu": 2.91}, "neighbours": {"Sc1": "6 C at 2.42 Å and 12 Sc (6 at 3.16 and 6 at 3.36 Å) [ScC₆ octahedron]", "Sc2": "3 C at 2.20 Å, 3 Cu at 2.91 Å and 9 Sc (3 at 3.16 and 6 at 3.36 Å)", "Cu": "6 Sc at 2.91 Å and 6 Cu at 3.36 Å", "C": "6 Sc (3 at 2.20 and 3 at 2.42 Å) [CSc₆ octahedron, angles 86 to 99°]"}, "lowest_mixture_of_other_formulas": [{"formula": "Sc4C3", "space_group": "I-43d", "share_of_atoms": 0.755, "formation_energy_eV_per_atom": -0.641, "structure_is_from": "the Materials Project"}, {"formula": "Sc2Cu7", "space_group": "C2/m", "share_of_atoms": 0.176, "formation_energy_eV_per_atom": -0.219, "structure_is_from": "our own calculations"}, {"formula": "Sc3Cu3C", "space_group": "Fd-3m", "share_of_atoms": 0.069, "formation_energy_eV_per_atom": -0.416, "structure_is_by_analogy": true}], "energy_above_that_mixture_meV_per_atom": 127}, "notes_on_the_results": {"notes": ["The states at the Fermi level are averaged over about 0.1 eV. Its bands overlap so little that this average may be what gives it most of them, so they and the Sommerfeld coefficient are only rough.", "Through its 6 C, Sc1 shares edges with 12 Sc, and corners with 6 Sc (Sc–C–Sc 172°). Through its 3 C, Sc2 shares edges with 3 Sc, and corners with 9 Sc (Sc–C–Sc 99 to 172°). That count leaves out Cu.", "No lower state came from starting with parallel spins.", "Any gap is under 0.05 eV, as the valence and conduction bands touch or nearly do. They are at most 0.04 eV apart.", "Its bands, in r²SCAN, touch or overlap only slightly, and that functional can close a real gap."]}, "run_times": {"relaxation_and_ground_state": ["The learned potential PET-MAD, first guess at the structure, which DFT may not use (12 atoms): 12 s on 4 vCPUs (AMD EPYC).", "r²SCAN single point, 6 runs (12 atoms): from 10 s (288 k-points) to 22 s (98 k-points, spin-polarised) on 4 vCPUs, summing to 99 s.", "r²SCAN relaxation (12 atoms, 162 k-points, 6 steps): 14 s on 4 vCPUs (AMD EPYC).", "r²SCAN single point with band energies, 2 runs (12 atoms, 162 k-points): 8 s (bands at 8 k-points) and 14 s (bands at 79 k-points) on 4 vCPUs (AMD EPYC).", "r²SCAN single point with band energies (12 atoms, 162 k-points, bands at 365 k-points): 12 s on 16 vCPUs (AMD EPYC).", "Together these used 13 vCPU-minutes."]}}